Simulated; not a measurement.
{"formula": "FeScIn2O6", "space_group": "R3", "property": "dielectric response", "method": {"name": "r²SCAN+U (U = 2.5 eV on Fe) finite displacements for the vibrations and the Born charges, by forces and Berry phases, and HSE06 perturbation theory for the electronic permittivity, at 0 K, in its magnetic order and averaged over that order's domains", "program": "dft", "known_error": "In our tests of this method on magnetic insulators in which HSE06 gave a value, most of them with a U, the electronic permittivity was typically 5% from the measured one (12 crystals, whose mean errors reached 10%), and the static one typically 7% (15, many measured at room temperature, whose mean errors reached 21%)."}, "notes": ["Perturbation theory here doesn't take r²SCAN with spin, so the electronic permittivity is HSE06's, on the same structure.", "The indices and the reflectance, at normal incidence, hold well below the gap and above the vibrations, and the polarisability is by Clausius and Mossotti's relation. A single permittivity is a mean over directions, and the single index and the reflectance follow from the mean electronic permittivity. The principal indices are listed lowest first, and the birefringence is their spread.", "Tensors have x along a and y in the plane of a and b, and a Born tensor is that of the atom at its site's listed position, with a row for each direction of the field. An element's sites are numbered in the structure's order.", "The listed frequencies are harmonic, at Γ and transverse, with each degenerate set given once. Stability away from Γ wasn't calculated.", "The static permittivity is for a cell that keeps its shape, so it leaves out any part from a piezoelectric strain.", "The remaining notes are on the crystal's structure and ground state.", "In our tests on oxides, the gap in r²SCAN with a U missed measured ones by 0.5 eV on average, and was about as often too wide as too narrow.", "r²SCAN+U can choose the wrong magnetic order, or give one to a crystal that really has none."], "structure": {"cell": {"a": 5.354, "c": 14.276}, "sites": [["Fe", "3a", 0, 0, 0], ["Sc", "3a", 0, 0, 0.4984], ["In", "3a", 0, 0, 0.2136], ["In", "3a", 0, 0, 0.7123], ["O", "9b", 0.0159, 0.3768, 0.2695], ["O", "9b", 0.0183, 0.7146, 0.1005]], "relaxed_in": "r²SCAN+U (U = 2.5 eV on Fe)", "starting_structure": "a calculated one from the Alexandria database"}, "values": {"static_permittivity": 16.3, "electronic_permittivity": 4.45, "ionic_permittivity": 11.9, "refractive_index": 2.11, "principal_refractive_indices": [2.061, 2.132, 2.132], "birefringence": 0.071, "reflectance_below_the_gap": 0.127, "electronic_polarisability_Å3_per_formula_unit": 15.1, "static_permittivity_tensor": [[15.3, 0, 0], [0, 15.3, 0], [0, 0, 18.2]], "electronic_permittivity_tensor": [[4.55, 0, 0], [0, 4.55, 0], [0, 0, 4.25]], "born_charges_e": [{"site": "Fe", "mean": 3.73, "tensor": [[3.82, 0, 0], [0, 3.82, 0], [0, 0, 3.56]]}, {"site": "Sc", "mean": 4.05, "tensor": [[4.14, 0.16, 0], [-0.16, 4.14, 0], [0, 0, 3.86]]}, {"site": "In1", "mean": 3.42, "tensor": [[3.41, -0.04, 0], [0.04, 3.41, 0], [0, 0, 3.45]]}, {"site": "In2", "mean": 3.37, "tensor": [[3.5, -0.05, 0], [0.05, 3.5, 0], [0, 0, 3.11]]}, {"site": "O1", "mean": -2.42, "tensor": [[-2.67, -0.24, 0.67], [-0.2, -2.29, -0.02], [0.74, -0.1, -2.31]]}, {"site": "O2", "mean": -2.43, "tensor": [[-2.65, 0.25, -0.65], [0.25, -2.3, -0.02], [-0.75, -0.1, -2.35]]}], "infrared_active_frequencies_cm-1": [143, 179, 198, 224, 265, 269, 285, 302, 323, 386, 391, 420, 478, 486, 487, 561, 573, 640], "permittivity_that_each_adds": [0.02, 0.03, 0.35, 0.01, 0.39, 3.67, 0.81, 2.62, 0.05, 0.01, 1.28, 1.8, 0.47, 0.09, 0.24, 0.0, 0.01, 0.0], "other_optical_frequencies_cm-1": [], "highest_polar_longitudinal_frequency_cm-1": 671}, "ground_state": {"method": "r²SCAN+U", "program": "dft", "energy_above_hull_meV_per_atom": 55, "magnetic_order": "antiferromagnetic"}, "notes_on_the_results": {"notes": ["Of the 11.9 that the ions add to the mean permittivity, 3.67 comes from the vibration at 269 cm⁻¹ (kinetic energy 66% O and 22% Fe), 2.62 from that at 302 cm⁻¹ (79% O and 15% Sc) and 1.80 from that at 420 cm⁻¹ (83% O and 11% Sc). The lowest vibration that adds 0.1 or more is at 198 cm⁻¹ (43% In, 25% Fe, 16% Sc and 15% O), and adds 0.35. The polar vibrations' mean frequency, weighted by what each adds and taken over inverse squares, is 305 cm⁻¹.", "The lowest optical vibration's kinetic energy is 81% In and 11% Fe, and the highest one's 99% O.", "For comparison, the crystal was relaxed again and calculated wholly in PBEsol, with a U of 3.5 eV on Fe. Its volume there is 0.5% smaller. Its gap on the k-mesh is then 2.19 eV. That gives a mean electronic permittivity of 5.48 and a static one of 18.3, with the lowest vibration at 136 cm⁻¹. That relaxation, and any run in PBEsol with phonons or Berry phases, count in this record's times, but not in its values."]}, "run_times": {"this_property": ["r²SCAN+U finite-difference Γ-point phonons with their ground state (20 atoms, 75 k-points, spin-polarised): 14 min on 16 vCPUs (Intel Xeon).", "r²SCAN+U single point with Berry-phase polarisation, 61 runs (20 atoms, 120 k-points, spin-polarised): 16 to 65 s each on 16 vCPUs, summing to 33 min.", "HSE06 single point (20 atoms, 18 k-points, spin-polarised): 25 s on 16 vCPUs (AMD EPYC).", "HSE06 DFPT permittivity and Born charges with their ground state (20 atoms, 18 k-points, further k-points of its own for the field's response, spin-polarised): 3.3 min on 32 vCPUs (AMD EPYC).", "PBEsol+U single point (20 atoms, 48 k-points, spin-polarised): 24 s on 4 vCPUs (AMD EPYC).", "PBEsol+U single point (20 atoms, 168 k-points, spin-polarised): 27 s on 16 vCPUs (AMD EPYC).", "PBEsol+U relaxation (20 atoms, 48 k-points, spin-polarised, 5 steps): 17 s on 16 vCPUs (AMD EPYC).", "PBEsol+U single point with band energies, 3 runs (20 atoms, 168 k-points, spin-polarised): from 25 s (bands at 15 k-points) to 42 s (bands at 133 k-points) on 16 vCPUs (AMD EPYC), summing to 96 s.", "PBEsol+U DFPT Γ-point phonons, permittivity and Born charges with their ground state (20 atoms, 75 k-points, further k-points of its own for the field's response, spin-polarised): 3.1 min on 16 vCPUs (AMD EPYC).", "Together these used 16 vCPU-hours."]}}